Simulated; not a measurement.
{"formula": "Ba3SrAg", "space_group": "Cm", "property": "electric field gradients and quadrupole couplings", "method": {"name": "r²SCAN", "program": "dft", "known_error": "In our tests on 74 crystals, none a known magnet or with a U, 83 quadrupole couplings lay typically 10% from the measured ones, but small ones can be far off, and in four salts with nearly degenerate d orbitals Fe's Mössbauer splittings were mostly 1.6 to 3 times too large."}, "notes": ["The gradients are those of the magnetic state, whose order, uneven filling of the orbitals or slight distortion can give a site a gradient or an asymmetry that the structure's symmetry forbids. An NQR line leaves out the hyperfine field of that order, which would split it.", "The remaining notes are on the crystal's structure and ground state.", "r²SCAN can give a metal moments that are too large, or that the real one lacks, and can choose the wrong order."], "caution": "Some of these results are doubtful; see the notes after them.", "values": {"sites": null}, "structure": {"cell": {"a": 15.148, "b": 4.666, "c": 15.385, "beta": 110.03}, "sites": [["Ba", "2a", 0, 0, 0], ["Ba", "2a", 0.0167, 0, 0.3778], ["Ba", "2a", 0.2182, 0, 0.8578], ["Ba", "2a", 0.3359, 0, 0.14], ["Ba", "2a", 0.667, 0, 0.2424], ["Ba", "2a", 0.6813, 0, 0.6097], ["Sr", "2a", 0.3478, 0, 0.4776], ["Sr", "2a", 0.4625, 0, 0.7507], ["Ag", "2a", 0.0059, 0, 0.6128], ["Ag", "2a", 0.6686, 0, 0.9998]], "relaxed_in": "r²SCAN", "starting_structure": "a calculated one from the Alexandria database"}, "ground_state": {"method": "r²SCAN", "program": "dft", "energy_above_hull_meV_per_atom": 16, "magnetic_order": "ferromagnetic"}, "notes_on_the_results": {"notes": ["The gradients are for atoms at rest. Vzz is the tensor's principal value of largest size, in 10²¹ V/m², and η its asymmetry. C_Q is the size of eQVzz/h, for ¹³⁷Ba, which has spin 3/2 and Q = +236 mb (Stone, IAEA, INDC(NDS)-0833, 2021). A site's number counts its element's sites in the structure's order. None is given as a value, since a gradient at Ba didn't settle.", "At Ba1, Vzz = +5.37 along c and η = 0.23, so ¹³⁷Ba has C_Q = 30.7 MHz and its NQR line at 15.5 MHz. A coarser mesh of k-points changes it by 15%.", "The gradient at Ba2 didn't settle, since its Vzz of about −1.47 changes by 1.07 on a coarser mesh of k-points.", "At Ba3, Vzz = +3.77 at 47° to its shortest bond (to Ag) and η = 0.34, so ¹³⁷Ba has C_Q = 21.5 MHz and its NQR line at 11.0 MHz. A coarser mesh of k-points changes it by 19%.", "At Ba4, Vzz = +6.57 at 84° to its shortest bond (to Ag) and η = 0.46, so ¹³⁷Ba has C_Q = 37.5 MHz and its NQR line at 19.4 MHz. A coarser mesh of k-points changes it by 6%.", "At Ba5, Vzz = −4.50 at 48° to its shortest bond (to Ag) and η = 0.60, so ¹³⁷Ba has C_Q = 25.7 MHz and its NQR line at 13.6 MHz. A coarser mesh of k-points changes it by 11%.", "At Ba6, Vzz = +7.12 at 87° to its shortest bond (to Ag) and η = 0.35, so ¹³⁷Ba has C_Q = 40.7 MHz and its NQR line at 20.7 MHz. A coarser mesh of k-points changes it by 21%.", "Vzz at other sites: Sr1 +2.78 (with η = 0.85, so of unsure sign), Sr2 +1.39, Ag1 −4.83, Ag2 −5.26. Vzz at Sr2 is unsure, since it changes much with the k-points.", "At another element's site that isn't called unsure, a coarser mesh of k-points may change the gradient by up to a quarter, or by 0.04 × 10²¹ V/m² where it is small."]}, "run_times": {"this_property": ["r²SCAN single point with electric field gradients, with its SCF unconverged (10 atoms, 864 k-points, spin-polarised): 20 min on 16 vCPUs (AMD EPYC).", "r²SCAN single point with electric field gradients, 2 runs (10 atoms, spin-polarised): 19 min (441 k-points) and 2.6 h (864 k-points) on 32 vCPUs (AMD EPYC).", "Together these used 98 vCPU-hours."]}}